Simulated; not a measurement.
{"material": "amorphous Si₆₅B₂₉Y₆ oxynitride with 38% N", "family": "silicate glasses and oxynitrides", "design": {"base": "Si", "second": "B", "second_percent": 29, "third": "Y", "third_percent": 6, "fourth": null, "fourth_percent": 0, "nitrogen": 38}, "nominal_atomic_percent": {"B": 11.45, "N": 23.0, "O": 37.53, "Si": 25.66, "Y": 2.37}, "method": "One cell of this glass, which learned potentials quenched from the melt and DFT then relaxed. One cell's values scatter about the glass's. Springs kept the hot anions from pairing. So fast a quench leaves more disorder than a real glass has, and the composition may really crystallise or unmix. VASP then calculated the cells in r²SCAN+rVV10 at one k-point, without spin. A cell counts as relaxed if no force is over 0.15 eV/Å. A learned potential proposes how the ions follow a strain or a field, and directions in which it slides are pinned. That can leave one cell's modulus a fifth too high. The moduli are Voigt's averages, an upper bound. Neighbours are counted within 1.32 times the cation's usual distance to its three nearest anions, and their means are over the cations. The mean bond length averages each kind of bond's median. The formation energy is from the elements' crystals and molecules, whose runs had their own cutoff and k-meshes, with no correction. The electrons' responses are plain r²SCAN's. The spectrum is of independent electrons on a finer mesh, with the empty bands raised by HSE06's shift. Tauc's line is fitted where α is 30,000 to 200,000 per cm, and no gap is given where it ends well below the cells' lowest transitions. The index is at 633 nm, from ε∞ in a finite field, with that spectrum's dispersion.", "check_against_measurements": {"summary": "Against measurements on dense films and bulk glasses of oxides and oxynitrides, this method's mean error, and its root-mean-square error in a change, were: density 1% low and 5% (45 cases); Young's modulus 18% low and 21% (29 cases); index 1% high and 3% (34 cases); dielectric constant κ 3% low and 37% (76 cases); Tauc gap 13% low and 23% (31 cases, and 1 with no value). Over amorphous materials of all sorts, they were 1% high and 2% for 50 bond lengths, and 1% high and 13% for 53 coordination numbers. No formation energy or thermal conductivity was compared.", "properties": {"density": {"bar": "met", "least_change_taken_as_resolved": "12%"}, "Young's modulus": {"bar": "missed, with an error in a change of 21% (23% among films), against a bar of 11% and 64% for predicting no change", "least_change_taken_as_resolved": "26%"}, "refractive index": {"bar": "missed, with an error in a change of 4.1% among films, against a bar of 3.5% and 19% for predicting no change", "least_change_taken_as_resolved": "7%"}, "dielectric constant κ": {"bar": "missed, with an error in a change of 37% (45% among films), against a bar of 15% and 90% for predicting no change", "least_change_taken_as_resolved": "57%"}, "Tauc gap": {"bar": "missed, with an error in a change of 23%, against a bar of 9% and 39% for predicting no change", "least_change_taken_as_resolved": "26%"}, "mean bond length": {"bar": "missed, with an error in a change of 2.7% among films, against a bar of 2% and 22% for predicting no change", "least_change_taken_as_resolved": "4%"}, "mean coordination number": {"bar": "missed, with an error in a change of 13% (15% among films), against a bar of 10% and 69% for predicting no change", "least_change_taken_as_resolved": "17%"}}}, "caution": "Some of these results are doubtful; see the notes after them.", "atoms_in_the_cell": {"B": 11, "N": 23, "O": 37, "Si": 26, "Y": 2}, "density_g_per_cm3": 2.625, "youngs_modulus_gpa": 115.327, "mean_coordination": 3.821, "mean_bond_length_angstrom": 1.669, "formation_energy_ev_per_atom": -2.146, "static_dielectric_constant": 5.676, "refractive_index": 1.692, "tauc_gap_ev": 5.552, "bulk_modulus_gpa": 79.848, "shear_modulus_gpa": 45.791, "electronic_dielectric_constant": 2.81, "hse06_gap_between_levels_at_gamma_ev": 4.825, "failures": [], "structure_from_the_learned_potential": {"cubic_cell_side_angstrom": 10.713, "positions_angstrom": {"B": [[6.684, 3.333, 0.38], [4.974, 4.508, 1.816], [2.169, 7.62, 9.667], [9.92, 0.031, 8.442], [2.723, 10.131, 3.027], [1.205, 9.42, 8.089], [9.638, 4.396, 4.273], [3.476, 5.415, 6.953], [1.867, 0.771, 0.945], [10.063, 4.142, 6.154], [2.586, 5.246, 10.434]], "N": [[7.728, 2.837, 1.037], [4.049, 2.628, 5.627], [5.638, 7.763, 4.336], [2.361, 2.403, 8.116], [5.715, 5.874, 9.271], [4.322, 5.729, 2.409], [1.623, 9.114, 2.726], [1.898, 6.459, 3.712], [6.039, 0.575, 8.195], [2.399, 4.802, 6.231], [10.631, 5.057, 5.136], [9.199, 4.513, 2.878], [10.523, 1.32, 8.18], [2.019, 4.017, 3.382], [3.404, 4.085, 10.04], [1.698, 10.373, 7.086], [8.135, 6.356, 0.689], [8.968, 7.454, 2.728], [9.155, 3.464, 5.269], [5.924, 2.819, 9.932], [5.898, 4.74, 0.683], [6.844, 9.278, 6.399], [7.805, 1.077, 6.067]], "O": [[10.698, 8.182, 4.713], [1.834, 2.045, 0.298], [2.328, 8.171, 0.192], [9.931, 2.072, 2.382], [6.827, 5.668, 3.128], [10.572, 8.121, 0.709], [8.573, 9.71, 4.345], [4.678, 3.277, 2.198], [1.42, 2.168, 5.92], [1.137, 10.469, 0.445], [8.213, 9.108, 0.386], [2.678, 0.09, 4.397], [6.503, 9.251, 2.234], [4.49, 4.465, 7.365], [8.201, 2.5, 8.34], [6.649, 3.476, 6.038], [8.258, 7.278, 5.247], [2.007, 5.279, 1.001], [2.462, 8.466, 5.289], [3.771, 6.68, 7.307], [2.585, 0.649, 2.1], [4.02, 9.558, 2.851], [10.266, 3.989, 7.47], [3.902, 1.209, 9.92], [7.486, 2.323, 3.692], [8.573, 10.615, 8.482], [1.915, 8.331, 8.532], [2.395, 6.252, 9.554], [4.259, 10.066, 6.476], [6.027, 10.564, 4.294], [6.339, 6.665, 6.827], [10.268, 3.443, 9.99], [5.253, 8.524, 8.384], [10.666, 9.604, 8.597], [5.928, 7.855, 0.219], [6.027, 10.677, 0.058], [5.001, 5.156, 4.913]], "Si": [[5.251, 6.93, 7.996], [6.61, 9.291, 0.648], [7.376, 10.396, 5.214], [7.751, 2.574, 5.27], [9.792, 2.864, 8.59], [5.557, 9.81, 7.407], [1.545, 5.078, 4.724], [5.384, 6.168, 3.708], [5.118, 3.874, 5.916], [2.639, 5.42, 2.575], [2.865, 2.455, 9.727], [8.485, 2.778, 2.467], [2.688, 3.088, 6.533], [5.52, 1.137, 9.737], [1.47, 8.052, 4.063], [5.466, 9.276, 3.454], [9.012, 7.863, 1.056], [2.798, 9.95, 5.822], [6.764, 7.725, 5.701], [8.26, 5.904, 2.412], [9.166, 8.187, 4.247], [1.207, 8.945, 1.086], [7.65, 1.063, 7.787], [5.096, 4.336, 9.801], [1.262, 1.299, 7.333], [6.506, 6.329, 0.056]], "Y": [[3.377, 2.224, 3.563], [0.235, 3.533, 1.28]]}}, "structure_relaxed_by_dft": {"cubic_cell_side_angstrom": 10.709, "positions_angstrom": {"B": [[6.697, 3.323, 0.37], [4.979, 4.509, 1.805], [2.19, 7.622, 9.66], [9.909, 0.028, 8.459], [2.719, 10.137, 3.025], [1.206, 9.414, 8.083], [9.624, 4.402, 4.282], [3.464, 5.422, 6.96], [1.862, 0.772, 0.937], [10.051, 4.152, 6.16], [2.591, 5.239, 10.427]], "N": [[7.738, 2.834, 1.031], [4.032, 2.635, 5.623], [5.627, 7.764, 4.334], [2.356, 2.402, 8.112], [5.704, 5.885, 9.271], [4.318, 5.725, 2.401], [1.625, 9.116, 2.723], [1.888, 6.458, 3.695], [6.027, 0.578, 8.185], [2.394, 4.809, 6.236], [10.622, 5.061, 5.137], [9.181, 4.5, 2.885], [10.516, 1.321, 8.201], [2.021, 4.012, 3.393], [3.405, 4.08, 10.037], [1.684, 10.37, 7.074], [8.144, 6.353, 0.679], [8.98, 7.446, 2.72], [9.129, 3.484, 5.285], [5.921, 2.815, 9.931], [5.902, 4.742, 0.672], [6.841, 9.274, 6.392], [7.821, 1.068, 6.069]], "O": [[10.699, 8.182, 4.717], [1.823, 2.046, 0.293], [2.36, 8.176, 0.191], [9.928, 2.069, 2.396], [6.824, 5.68, 3.097], [10.588, 8.1, 0.7], [8.57, 9.7, 4.335], [4.669, 3.277, 2.186], [1.394, 2.169, 5.921], [1.143, 10.461, 0.436], [8.227, 9.112, 0.392], [2.678, 0.094, 4.4], [6.508, 9.25, 2.237], [4.491, 4.468, 7.369], [8.193, 2.501, 8.341], [6.63, 3.441, 6.067], [8.253, 7.268, 5.235], [1.997, 5.261, 0.999], [2.469, 8.458, 5.286], [3.771, 6.688, 7.305], [2.576, 0.657, 2.097], [4.023, 9.576, 2.841], [10.271, 3.984, 7.475], [3.896, 1.201, 9.917], [7.469, 2.325, 3.699], [8.558, 10.611, 8.498], [1.926, 8.337, 8.533], [2.407, 6.253, 9.552], [4.252, 10.055, 6.481], [6.027, 10.57, 4.293], [6.34, 6.664, 6.826], [10.253, 3.454, 9.995], [5.255, 8.525, 8.387], [10.664, 9.599, 8.603], [5.94, 7.852, 0.22], [6.027, 10.67, 0.057], [5.032, 5.152, 4.909]], "Si": [[5.251, 6.933, 7.993], [6.622, 9.289, 0.65], [7.379, 10.392, 5.209], [7.745, 2.57, 5.28], [9.784, 2.867, 8.593], [5.556, 9.806, 7.403], [1.537, 5.084, 4.726], [5.382, 6.168, 3.694], [5.112, 3.872, 5.921], [2.636, 5.408, 2.571], [2.863, 2.453, 9.724], [8.471, 2.777, 2.474], [2.669, 3.086, 6.527], [5.516, 1.133, 9.732], [1.472, 8.05, 4.059], [5.464, 9.279, 3.451], [9.023, 7.857, 1.047], [2.793, 9.945, 5.822], [6.762, 7.719, 5.695], [8.269, 5.898, 2.402], [9.169, 8.178, 4.239], [1.222, 8.934, 1.08], [7.643, 1.061, 7.787], [5.097, 4.336, 9.789], [1.248, 1.298, 7.335], [6.512, 6.324, 0.054]], "Y": [[3.398, 2.213, 3.555], [0.223, 3.532, 1.283]]}}, "notes_on_the_results": {"known_limit": "Over the 6 cells of amorphous Si₆₅B₂₉Y₆ oxynitride with 38% N, 6 of the 69 B atoms have only two neighbours. The learned potential's fast quench often leaves such atoms, so boron's coordination here, and the properties that depend on it, needn't be a real glass's."}, "run_times": ["melt and quench on the learned potential PET-MAD-S 1.6 (with VASP's single points, to correct its pressure), 6 runs (99 to 104 atoms): 7,289 to 7,922 s each on 4 vCPUs (AMD EPYC).", "r²SCAN+rVV10 relaxation in VASP, 6 runs (99 to 104 atoms): 202 to 665 s each on 16 vCPUs (AMD EPYC, Intel Xeon).", "r²SCAN response to a field in VASP, 4 runs (99 to 101 atoms): 1,234 to 2,147 s each on 16 vCPUs (AMD EPYC).", "r²SCAN+rVV10 force constants in VASP, 4 runs (99 to 101 atoms): 417 to 691 s each on 16 vCPUs (AMD EPYC, Intel Xeon).", "r²SCAN+rVV10 elastic constants in VASP, 6 runs (99 to 104 atoms): 580 to 1,120 s each on 16 vCPUs (AMD EPYC, Intel Xeon).", "HSE06 levels in VASP, 4 runs (99 to 101 atoms): 106 to 188 s each on 16 vCPUs (AMD EPYC, Intel Xeon).", "r²SCAN optical spectrum in VASP, 4 runs (99 to 101 atoms): 349 to 516 s each on 16 vCPUs (AMD EPYC, Intel Xeon)."]}